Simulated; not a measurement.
{"formula": "NbCo2", "space_group": "P6_3/mmc", "property": "orbital make-up of the electronic states", "method": {"name": "r²SCAN, with Löwdin's projections of the states", "program": "our DFT code", "known_error": "In our tests on 61 crystals, our DFT code and VASP agreed within 0.05 eV on a centre and 1 point on a share nine times in ten, but another choice of orbitals often changes a share by 10 to 60% of itself, and typically moves a centre by 0.1 eV, or by 0.3 for an early metal's d and 0.7 for a metal's p."}, "notes": ["Our DFT code projects the states on free atoms' orbitals, made orthogonal by Löwdin's method, and our own script averages over energy, so counts and shares are approximate.", "A shell's centre is the mean energy of the middle 80% of its filled states, over all its element's atoms, and its marks are the means around their 10% and 90% points. Its count includes its share of the bonds, so a formally empty shell has one too.", "Energies are from the Fermi level, and states are counted down to −12 eV, or −17 for Nb 4d. A shell may have gaps between its marks, so its centre is a mean and needn't be a level. Weight in a distant band can pull a mark far out, and the centre too.", "Densities of states are of both spins, and are converged to about 5%, except beside narrow peaks and in dips. Those at the Fermi level are averaged over about 0.1 eV, so beside a steep edge they take in its tail.", "The rest of the states lies in shells that aren't named, such as most elements' outer s, or in no orbital, as between the atoms. Most metals' empty p shells aren't projected on, so their neighbours' counts and shares take in part of that weight.", "The remaining notes are on the crystal's structure and ground state.", "r²SCAN puts the magnetic metals Cr, Fe and Co too low in energy beside many of their compounds, so one that has been made can seem unstable, most of all where that element is among its competing phases.", "r²SCAN can give a metal moments that are too large, or that the real one lacks, and can choose the wrong order."], "values": {"filled_shells": {"Nb 4d": {"electrons_per_atom": 4.4, "centre_eV": -2.22, "lower_mark_eV": -4.8, "upper_mark_eV": -0.3}, "Co 3d": {"electrons_per_atom": 7.7, "centre_eV": -2.78, "lower_mark_eV": -4.6, "upper_mark_eV": -0.9}}, "states_at_the_fermi_level_per_eV_per_atom": 1.17, "mean_states_per_eV_per_atom_in_ranges_from_the_fermi_level": {"−1.5 to 0 eV": 1.07, "−0.3 to 0 eV": 1.36, "0 to 0.3 eV": 0.9, "0 to 1.5 eV": 1.04}, "shares_at_the_fermi_level_percent": {"Co 3d": 66, "Nb 4d": 28, "the rest": 6}, "states_at_the_fermi_level_per_eV_per_atom_of_its_element": {"Nb 4d": 0.98, "Co 3d": 1.17}}, "structure": {"cell": {"a": 4.792, "c": 7.901}, "sites": [["Nb", "4f", "1/3", "2/3", 0.0598], ["Co", "2a", 0, 0, 0], ["Co", "6h", 0.8309, 0.6618, 0.25]], "relaxed_in": "r²SCAN", "starting_structure": "a calculated one from the Materials Project"}, "ground_state": {"method": "r²SCAN", "program": "our DFT code", "energy_above_hull_meV_per_atom": 17, "magnetic_order": "ferromagnetic"}, "notes_on_the_results": {"notes": ["Within 1.5 eV of the Fermi level the density of states, per eV and atom and averaged over about 0.1 eV, is highest (1.47) at −0.25 eV. Within 1.5 eV of the Fermi level it is lowest (0.72) at −0.75 eV."]}, "run_times": {"this_property": ["Our DFT code, r²SCAN single point with density of states (12 atoms, 405 k-points, 2,304-point k-mesh for the density of states, spin-polarised): 39 s on 16 vCPUs (AMD EPYC)."]}}